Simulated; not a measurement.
{"property": "core-level binding energies and their shifts (XPS)", "surface": "Si₀.₅Ge₀.₅(100)-(2×1), with one H on each dimer atom", "species": "Cl2 (chlorine), after a reaction on the surface. It is split into Cl (bonded to the surface's Ge) and Cl (bonded to the surface's Si). Within the adsorbate 1 Cl–Cl bond opened. Within the slab 1 Ge–Si bond opened.", "structure_from": "r²SCAN+rVV10 in our DFT code relaxed it, after a search with a learned potential. That search was for the whole adsorbate and met this product on the way, so other products may lie lower, and the barrier to it wasn't calculated. In that functional it lies at -3.45 eV from the clean slab and the free adsorbate.", "series": ["Core levels of the products of the adsorption of the halogens on Si₀.₅Ge₀.₅(100)-(2×1), with one H on each dimer atom, changing the halogen", "Core levels of the products of the adsorption of chlorinating gases on Si₀.₅Ge₀.₅(100)-(2×1), with one H on each dimer atom, changing the gas", "Core levels of the products of the adsorption of Cl2 on H-ended (100) faces, changing the semiconductor", "Core levels of the products of the adsorption of Cl2 on Si₀.₅Ge₀.₅(100), changing how the surface is ended"], "slab": "The slab was cut from the bulk crystal, with 7 atomic layers and an H-capped back. The lowest 2 layers and their H are held. Here its cell has 28 Si, 28 Ge, 24 H and 2 Cl in all, on 1.22 nm², which makes 0.82 of the added species per nm². The alloy is one random arrangement, with each layer half Ge and every dimer Si–Ge, whereas Ge gathers at a real face.", "definition": "A binding energy is the energy that takes one electron out of that atom's core shell, with the other electrons relaxed and the nuclei held, as in the main line of an X-ray photoelectron spectrum (XPS). It counts from the clean face's vacuum level, with the substrate's own lines held where they are on the clean face, as spectra are aligned in practice. A measured spectrum counts from the sample's Fermi level, and so lies several eV lower, so it's the distances between the lines here, the substrate's included, that compare with one. A shift is this line less the other, so that a positive one is a higher binding energy. Its initial-state part is the change in the depth of the shell's Kohn–Sham level without a hole, and its final-state part is the rest, which is negative where the hole is better screened. Satellites, multiplets and vibrations are left out.", "method": "Plane-wave PAW DFT in VASP 6.6.1, in r²SCAN, HSE06 and PBEsol, all on that one structure, with a cutoff of 450 eV, real-space projectors, Gaussian smearing of 0.05 eV, a shifted 2×2 mesh, and the Coulomb kernel cut off across the vacuum. The PAW files are Si_GW, Ge_d, H and Cl_GW. Each energy is the difference of two self-consistent total energies, with and without the hole (ΔSCF). The hole is spherical and has no spin, and the rest of the core is frozen. The runs have no spin. The electron leaves the slab. Our own classical correction turns the thin slab, with a hole in every cell, into a thick solid with one hole. It treats the hole as a charge in a layered dielectric (after Komsa and Pasquarello, Phys. Rev. Lett. 110, 095505, 2013), whose permittivity is the slab's own answer to a field in r²SCAN. With a hole the bands' fillings are held, with few or no empty bands, so VASP's warnings of too few bands and of their order are expected. The energy is minimised until a step gains under 3 meV, or for at most 16 steps (twice, if those still gain over 30), in PBEsol from the ground state's orbitals, and then in each other functional from the last one's. That aims at the state which grows out of the ground state, though where the hole pulls an empty level down, electrons can drift into it. Ge's 3d shell is in the valence, so a hole in its 3p shell stands in for one in 3d. HSE06 took one point of that mesh, plus r²SCAN's change from there to the whole mesh. Charges are Bader's, from critic2, and count the hole's own. They're only a rough guide to a shift, since a hole makes its atom's basin swell, and the border between two atoms of one element moves easily. So a species' gain of Bader electrons overstates what the hole draws from the slab, most of all where its atom is bonded to the surface. A bond here is a distance within about 0.4 Å of the sum of two covalent radii.", "scale": "The calculation gives only differences, so each functional is made to match one measured line of each element, which no shift depends on: Cl 2p3/2 at 207.39 eV in HCl gas (as given by Beach, 1985); Si 2p3/2 at 107.1 eV in SiH4 gas (our estimate from the 107.3 eV that Ozaki et al., 2016 give for Si 2p, which we take for the doublet's centre); Ge 3d5/2 at 36.85 eV in GeH4 gas (our estimate from the unresolved doublet's 36.9 eV in Perry and Jolly, 1973, on a later calibration).", "known_errors": "Our lab check was on bare and ended faces of Si, Ge, diamond and SiC, small organic molecules on Si and Ge, and bare III–V faces. r²SCAN missed 31 measured shifts between two lines of one element in one sample by 0.12 eV on average, or 25% of their mean size (HSE06 by 0.12 eV and PBEsol by 0.14 eV), and by 0.6 at most, and had the right sign in 24 of the 25 of 0.2 eV or more. It missed 6 distances between lines of unlike elements by 0.17 eV on average, or 0.06% (HSE06 by 0.16 eV and PBEsol by 0.24 eV), and by 0.3 at most. In a change of those from one species or surface to another it missed by 0.23 eV, or 25% of the changes' mean size. That met our own marks. On the molecules by which we chose the PAW files, r²SCAN's shifts differed on average from those of all-electron PySCF, whose whole core relaxes, by 0.09 eV for Cl (3%; 7 molecules; 0.03 eV in the final-state part alone), 0.18 eV for Si (7%; 6 molecules; 0.11 eV in the final-state part alone) and 0.04 eV for Ge (1%; 5 molecules; 0.10 eV in the final-state part alone). In tests on a few insulators and semiconductors, a line moved by 0.03 eV on average and 0.16 at most with the holes twice as far apart, at the same coverage (21 holes, in PBEsol); by 0.03 eV on average and 0.10 at most with a thicker slab (9 holes, in PBEsol); by 0.01 eV on average and 0.08 at most with a finer k-mesh (15 holes, in PBEsol); by 0.03 eV on average and 0.13 at most with a cutoff of 600 eV and exact projectors (9 holes, in r²SCAN). Between our thin slabs of one compound, the distance of the substrate's own lines from each other varies by up to about 0.4 eV (0.7 in SrTiO₃). No shift of a surface species from a free molecule was checked against measurements, and such a one also has the error of the face's vacuum level. The lines are for this coverage, and include the field of the species in the other cells. In three PBEsol tests outside metals, a quarter of the coverage moved a line by 0.14 to 0.37 eV, or 14 to 27% of the species' change to the vacuum level. A line also depends on its structure: bonds 0.02 Å shorter moved one molecule's Hf 4f by 0.22 eV.", "substrate": {"about": "Its own lines are of a hole on one atom near the clean slab's middle, which is only 4 Å under its outermost atoms, moved by their initial-state shifts to the mean of that element's atoms there.", "binding_energy_eV": {"Si 2p3/2": {"r²SCAN": 103.95, "HSE06": 104.0, "PBEsol": 104.08}, "Ge 3d5/2": {"r²SCAN": 33.63, "HSE06": 33.68, "PBEsol": 33.69}}, "standard_deviation_of_those_atoms'_levels_in_r²SCAN_eV": {"Si": 0.18, "Ge": 0.12}, "electronic_permittivity_in_the_slab's_middle_in_r²SCAN": 12.2, "change_of_the_vacuum_level_from_the_clean_face's_in_r²SCAN_eV": 0.45}, "lines": [{"line": "Cl 2p3/2", "atom": "Cl1", "which_is": "Cl, bonded to Si of the surface", "atoms_like_it_with_itself": 1, "bond_lengths_ang": {"surface Si": [2.08]}, "height_over_the_clean_face's_outermost_heavy_atom_ang": 1.5, "binding_energy_eV": {"r²SCAN": 203.83, "HSE06": 203.79, "PBEsol": 203.79}, "shifts": [{"from": "free Cl2's Cl bonded to Cl", "eV": {"r²SCAN": -4.09, "HSE06": -4.11, "PBEsol": -4.12}, "initial-state_part_in_r²SCAN_eV": -1.62, "final-state_part_in_r²SCAN_eV": -2.47}], "in_r²SCAN": {"bader_charge_without_and_with_the_hole_e": [-0.77, -0.02], "species'_gain_of_bader_electrons_with_the_hole": 0.23, "correction_for_the_hole's_images_already_included_eV": 2.49}}, {"line": "Cl 2p3/2", "atom": "Cl2", "which_is": "Cl, bonded to Ge of the surface", "atoms_like_it_with_itself": 1, "bond_lengths_ang": {"surface Ge": [2.18]}, "height_over_the_clean_face's_outermost_heavy_atom_ang": 2.1, "binding_energy_eV": {"r²SCAN": 203.26, "HSE06": 203.25, "PBEsol": 203.27}, "shifts": [{"from": "free Cl2's Cl bonded to Cl", "eV": {"r²SCAN": -4.66, "HSE06": -4.65, "PBEsol": -4.64}, "initial-state_part_in_r²SCAN_eV": -2.02, "final-state_part_in_r²SCAN_eV": -2.64}], "in_r²SCAN": {"bader_charge_without_and_with_the_hole_e": [-0.55, 0.09], "species'_gain_of_bader_electrons_with_the_hole": 0.34, "correction_for_the_hole's_images_already_included_eV": 2.59}}, {"line": "Si 2p3/2", "atom": "Si3", "which_is": "surface Si bonded to H, Si and Ge, and to Cl of the species", "atoms_like_it_with_itself": 1, "bond_lengths_ang": {"H": [1.48], "Si": [2.34], "Ge": [2.38], "species Cl": [2.08]}, "height_over_the_clean_face's_outermost_heavy_atom_ang": 0.0, "binding_energy_eV": {"r²SCAN": 104.91, "HSE06": 104.96, "PBEsol": 104.9}, "shifts": [{"from": "the substrate's own line", "eV": {"r²SCAN": 0.95, "HSE06": 0.95, "PBEsol": 0.82}, "initial-state_part_in_r²SCAN_eV": 0.44, "final-state_part_in_r²SCAN_eV": 0.51}], "in_r²SCAN": {"bader_charge_without_and_with_the_hole_e": [1.36, 0.44], "correction_for_the_hole's_images_already_included_eV": 2.31}}, {"line": "Ge 3d5/2", "atom": "Ge4", "which_is": "surface Ge bonded to H and 2 Ge, and to Cl of the species", "atoms_like_it_with_itself": 1, "bond_lengths_ang": {"H": [1.54], "Ge": [2.44, 2.44], "species Cl": [2.18]}, "height_over_the_clean_face's_outermost_heavy_atom_ang": 0.0, "binding_energy_eV": {"r²SCAN": 34.47, "HSE06": 34.54, "PBEsol": 34.44}, "shifts": [{"from": "the substrate's own line", "eV": {"r²SCAN": 0.84, "HSE06": 0.86, "PBEsol": 0.75}, "initial-state_part_in_r²SCAN_eV": 0.52, "final-state_part_in_r²SCAN_eV": 0.32}], "in_r²SCAN": {"bader_charge_without_and_with_the_hole_e": [0.75, 0.58], "correction_for_the_hole's_images_already_included_eV": 2.32}}], "agreement_of_the_functionals": {"shifts_whose_sign_they_agree_on": 4, "shifts_whose_sign_they_disagree_on": 0, "their_mean_span": "0.07 eV, or 3% of the shifts' mean size"}, "clean_face's_top_atoms'_binding_energies_in_r²SCAN_eV": ["Ge bonded to H, 2 Ge and Si, 0.0 Å deep: 33.85", "Si bonded to H and 3 Ge, 0.0 Å deep: 104.17", "Ge bonded to H, 2 Si and Ge, 0.0 Å deep: 33.84", "Ge bonded to H and 3 Si, 0.0 Å deep: 33.86", "Si bonded to H, Si and 2 Ge, 0.1 Å deep: 104.14", "Si bonded to H, 2 Si and Ge, 0.1 Å deep: 104.13", "Ge bonded to Si and 3 Ge, 1.2 Å deep: 33.63", "Si bonded to Si and 3 Ge, 1.3 Å deep: 103.95"], "structure": {"about": "In Å, with z along the outward normal. The atoms with lines are numbered, and the rest of the species and the slab's nearest atoms follow.", "cell_ang": [[11.067, 0.0, 0.0], [0.0, 11.067, 0.0], [0.0, 0.0, 22.0]], "atoms": ["Cl1 0.00 0.00 0.00", "Cl2 3.51 -3.56 0.65", "Si3 1.00 -1.10 -1.45", "Ge4 3.90 -4.07 -1.43", "H 1.92 -2.01 -0.71", "H 4.99 -5.15 -1.27", "Si 2.27 0.33 -2.79", "Ge -0.53 -2.46 -2.67", "Ge 2.13 -5.19 -2.67", "Ge 4.99 -2.33 -2.75", "H -2.10 2.03 -0.03"]}, "run_times": ["the ground state of a slab in VASP, in PBEsol and then r²SCAN, with its answer to a field (82 atoms): 747 s on 16 vCPUs (Intel Xeon).", "the ground state of a slab in VASP, in PBEsol and then r²SCAN and then HSE06 (82 atoms): 993 s on 16 vCPUs (AMD EPYC).", "a core hole of a slab in VASP, in PBEsol and then r²SCAN, 4 runs (82 atoms): 386 to 643 s each on 16 vCPUs (AMD EPYC, Intel Xeon).", "a core hole of a slab in VASP, in PBEsol and then r²SCAN and then HSE06, 4 runs (82 atoms): 751 to 922 s each on 16 vCPUs (AMD EPYC, Intel Xeon)."]}